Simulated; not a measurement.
{"series": "Ions by the loss of Me from GeHₙMe2, in the gas", "what_changes": "the number of H ligands, n", "about": "These values are gathered from the members' own records, and the series may have further members that aren't given here. A pair of members is compared in the methods that have both. The methods disagree on it if two put it in opposite orders, each by more than any stated margin, and it's otherwise too close to tell if one is within that margin. Signs are counted likewise. A percentage is null where the mean size is within the margin. Agreement between methods doesn't show that they're right.", "quantities": [{"quantity": "the threshold at 0 K of dissociative attachment, with the electron on what is lost, in eV", "methods_and_checks": ["A threshold is the least energy that an electron has to bring for the parts at rest, with no barrier or resonance calculated, and a negative one means that the step gives out energy. Single points in PySCF, in a triple-zeta basis with diffuse functions (quadruple zeta for CCSD(T)), on ωB97X-D3(BJ) structures, with a shared spin–orbit shift and, unless the value is vertical, zero-point energy. A member may never have been made. Each ion has the lowest form that any start reached. Other isomers weren't searched for, and may lie lower. Thresholds of attachment aren't checked against measurements."], "members": [{"member": "e⁻ + GeMe2 → GeMe + CH3⁻", "note": "GeMe2 keeps 1 imaginary mode, of up to 65i cm⁻¹, which pushing the atoms that way didn't remove.", "ωB97M-V": 2.68, "PBE0-D3(BJ)": 2.74, "r²SCAN-D4": 2.66, "B2GP-PLYP-D3(BJ)": 2.73, "CCSD(T)": 2.68}, {"member": "e⁻ + GeHMe2 → GeHMe + CH3⁻", "ωB97M-V": 2.02, "PBE0-D3(BJ)": 2.26, "r²SCAN-D4": 2.26, "B2GP-PLYP-D3(BJ)": 2.17, "CCSD(T)": 2.06}, {"member": "e⁻ + GeH2Me2 → GeH2Me + CH3⁻", "ωB97M-V": 3.3, "PBE0-D3(BJ)": 3.35, "r²SCAN-D4": 3.23, "B2GP-PLYP-D3(BJ)": 3.38, "CCSD(T)": 3.33}], "agreement": {"margin": 0.05, "all methods": {"on_each_member's_sign": {"agree": 3, "disagree": 0}, "on_each_pair's_order": {"agree": 3, "disagree": 0}}, "PBE0-D3(BJ) against ωB97M-V": {"on_each_member's_sign": {"agree": 3, "disagree": 0}, "on_each_pair's_order": {"agree": 3, "disagree": 0}, "mean_difference": 0.117, "mean_absolute_difference_as_percent_of_the_mean_size": 4.4, "mean_absolute_difference_in_changes_between_members_as_percent_of_their_mean_size": 14.8}, "r²SCAN-D4 against ωB97M-V": {"on_each_member's_sign": {"agree": 3, "disagree": 0}, "on_each_pair's_order": {"agree": 3, "disagree": 0}, "mean_difference": 0.05, "mean_absolute_difference_as_percent_of_the_mean_size": 4.1, "mean_absolute_difference_in_changes_between_members_as_percent_of_their_mean_size": 24.2}, "B2GP-PLYP-D3(BJ) against ωB97M-V": {"on_each_member's_sign": {"agree": 3, "disagree": 0}, "on_each_pair's_order": {"agree": 3, "disagree": 0}, "mean_difference": 0.0933, "mean_absolute_difference_as_percent_of_the_mean_size": 3.5, "mean_absolute_difference_in_changes_between_members_as_percent_of_their_mean_size": 7.8}, "CCSD(T) against ωB97M-V": {"on_each_member's_sign": {"agree": 3, "disagree": 0}, "on_each_pair's_order": {"agree": 3, "disagree": 0}, "mean_difference": 0.0233, "mean_absolute_difference_as_percent_of_the_mean_size": 0.9, "mean_absolute_difference_in_changes_between_members_as_percent_of_their_mean_size": 3.1}}}, {"quantity": "the threshold at 0 K of dissociative ionisation, in eV", "methods_and_checks": ["A threshold is the least energy that an electron has to bring for the parts at rest, with no barrier or resonance calculated, and a negative one means that the step gives out energy. Single points in PySCF, in a triple-zeta basis with diffuse functions (quadruple zeta for CCSD(T)), on ωB97X-D3(BJ) structures, with a shared spin–orbit shift and, unless the value is vertical, zero-point energy. A member may never have been made. Each ion has the lowest form that any start reached. Other isomers weren't searched for, and may lie lower. The check that follows covers only the members that are marked as within it. On 16 measured thresholds of dissociative ionisation (of halomethanes, three hydrides and three carbonyls), ωB97M-V is off by a mean of 0.25 eV (2.1%), which passes the limit of 3% that was set beforehand, as do its trends."], "members": [{"member": "e⁻ + GeMe2 → GeMe⁺ + CH3 + 2 e⁻", "note": "GeMe2 keeps 1 imaginary mode, of up to 65i cm⁻¹, which pushing the atoms that way didn't remove.", "ωB97M-V": 9.63, "PBE0-D3(BJ)": 9.68, "r²SCAN-D4": 9.65, "B2GP-PLYP-D3(BJ)": 9.64, "CCSD(T)": 9.74}, {"member": "e⁻ + GeHMe2 → GeHMe⁺ (rearranged) + CH3 + 2 e⁻", "note": "GeHMe⁺ has 1 stretched or broken Ge–H bond (2.23 Å) and 1 new C–H contact at a bonding distance (1.11 Å). So this value isn't comparable with an intact ion's.", "ωB97M-V": 10.21, "PBE0-D3(BJ)": 10.36, "r²SCAN-D4": 10.41, "B2GP-PLYP-D3(BJ)": 10.3, "CCSD(T)": 10.43}, {"member": "e⁻ + GeH2Me2 → GeH2Me⁺ + CH3 + 2 e⁻", "ωB97M-V": 10.59, "PBE0-D3(BJ)": 10.59, "r²SCAN-D4": 10.54, "B2GP-PLYP-D3(BJ)": 10.58, "CCSD(T)": 10.7}], "agreement": {"margin": 0.05, "all methods": {"on_each_member's_sign": {"agree": 3, "disagree": 0}, "on_each_pair's_order": {"agree": 3, "disagree": 0}}, "PBE0-D3(BJ) against ωB97M-V": {"on_each_member's_sign": {"agree": 3, "disagree": 0}, "on_each_pair's_order": {"agree": 3, "disagree": 0}, "mean_difference": 0.0667, "mean_absolute_difference_as_percent_of_the_mean_size": 0.7, "mean_absolute_difference_in_changes_between_members_as_percent_of_their_mean_size": 15.6}, "r²SCAN-D4 against ωB97M-V": {"on_each_member's_sign": {"agree": 3, "disagree": 0}, "on_each_pair's_order": {"agree": 3, "disagree": 0}, "mean_difference": 0.0567, "mean_absolute_difference_as_percent_of_the_mean_size": 0.9, "mean_absolute_difference_in_changes_between_members_as_percent_of_their_mean_size": 26.0}, "B2GP-PLYP-D3(BJ) against ωB97M-V": {"on_each_member's_sign": {"agree": 3, "disagree": 0}, "on_each_pair's_order": {"agree": 3, "disagree": 0}, "mean_difference": 0.03, "mean_absolute_difference_as_percent_of_the_mean_size": 0.4, "mean_absolute_difference_in_changes_between_members_as_percent_of_their_mean_size": 10.4}, "CCSD(T) against ωB97M-V": {"on_each_member's_sign": {"agree": 3, "disagree": 0}, "on_each_pair's_order": {"agree": 3, "disagree": 0}, "mean_difference": 0.147, "mean_absolute_difference_as_percent_of_the_mean_size": 1.4, "mean_absolute_difference_in_changes_between_members_as_percent_of_their_mean_size": 11.5}}}, {"quantity": "the threshold at 0 K of dissociative attachment, with the electron on what remains, in eV", "methods_and_checks": ["A threshold is the least energy that an electron has to bring for the parts at rest, with no barrier or resonance calculated, and a negative one means that the step gives out energy. Single points in PySCF, in a triple-zeta basis with diffuse functions (quadruple zeta for CCSD(T)), on ωB97X-D3(BJ) structures, with a shared spin–orbit shift and, unless the value is vertical, zero-point energy. A member may never have been made. Each ion has the lowest form that any start reached. Other isomers weren't searched for, and may lie lower. Thresholds of attachment aren't checked against measurements."], "members": [{"member": "e⁻ + GeMe2 → GeMe⁻ + CH3", "note": "GeMe2 keeps 1 imaginary mode, of up to 65i cm⁻¹, which pushing the atoms that way didn't remove.", "ωB97M-V": 2.02, "PBE0-D3(BJ)": 1.82, "r²SCAN-D4": 1.56, "B2GP-PLYP-D3(BJ)": 1.94, "CCSD(T)": 1.91}, {"member": "e⁻ + GeHMe2 → GeHMe⁻ + CH3", "ωB97M-V": 1.37, "PBE0-D3(BJ)": 1.36, "r²SCAN-D4": 1.18, "B2GP-PLYP-D3(BJ)": 1.39, "CCSD(T)": 1.35}, {"member": "e⁻ + GeH2Me2 → GeH2Me⁻ + CH3", "ωB97M-V": 1.95, "PBE0-D3(BJ)": 1.95, "r²SCAN-D4": 1.76, "B2GP-PLYP-D3(BJ)": 2.01, "CCSD(T)": 1.98}], "agreement": {"margin": 0.05, "all methods": {"on_each_member's_sign": {"agree": 3, "disagree": 0}, "on_each_pair's_order": {"agree": 2, "disagree": 1}}, "PBE0-D3(BJ) against ωB97M-V": {"on_each_member's_sign": {"agree": 3, "disagree": 0}, "on_each_pair's_order": {"agree": 2, "disagree": 1}, "mean_difference": -0.07, "mean_absolute_difference_as_percent_of_the_mean_size": 3.9, "mean_absolute_difference_in_changes_between_members_as_percent_of_their_mean_size": 30.8}, "r²SCAN-D4 against ωB97M-V": {"on_each_member's_sign": {"agree": 3, "disagree": 0}, "on_each_pair's_order": {"agree": 2, "disagree": 1}, "mean_difference": -0.28, "mean_absolute_difference_as_percent_of_the_mean_size": 15.7, "mean_absolute_difference_in_changes_between_members_as_percent_of_their_mean_size": 41.5}, "B2GP-PLYP-D3(BJ) against ωB97M-V": {"on_each_member's_sign": {"agree": 3, "disagree": 0}, "on_each_pair's_order": {"agree": 2, "disagree": 1}, "mean_difference": 0.0, "mean_absolute_difference_as_percent_of_the_mean_size": 3.0, "mean_absolute_difference_in_changes_between_members_as_percent_of_their_mean_size": 21.5}, "CCSD(T) against ωB97M-V": {"on_each_member's_sign": {"agree": 3, "disagree": 0}, "on_each_pair's_order": {"agree": 2, "disagree": 1}, "mean_difference": -0.0333, "mean_absolute_difference_as_percent_of_the_mean_size": 3.0, "mean_absolute_difference_in_changes_between_members_as_percent_of_their_mean_size": 21.5}}}]}